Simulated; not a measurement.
{"formula": "Pb2TiF8", "space_group": "C2/m", "property": "orbital make-up of the electronic states", "method": {"name": "r²SCAN, with Löwdin's projections of the states", "program": "our DFT code", "known_error": "In our tests on 61 crystals, our DFT code and VASP agreed within 0.05 eV on a centre and 1 point on a share nine times in ten, but another choice of orbitals often changes a share by 10 to 60% of itself, and typically moves a centre by 0.1 eV, or by 0.3 for an early metal's d and 0.7 for a metal's p."}, "notes": ["Our DFT code projects the states on free atoms' orbitals, made orthogonal by Löwdin's method, and our own script averages over energy, so counts and shares are approximate.", "A shell's centre is the mean energy of the middle 80% of its filled states, over all its element's atoms, and its marks are the means around their 10% and 90% points. Its count includes its share of the bonds, so a formally empty shell has one too.", "What a shell has below the lowest energy that is counted, as in the 2s bands of N, O and F, is left out, so its count can be short.", "Energies are from the valence-band top, and states are counted down to −12 eV, or −17 for Pb 6s. A shell may have gaps between its marks, so its centre is a mean and needn't be a level. Weight in a distant band can pull a mark far out, and the centre too.", "The shares of the highest filled and the lowest empty state are means over any states that are degenerate with them. Those within 0.3 eV can differ, since a flatter band nearby can outweigh that state.", "The rest of the states lies in shells that aren't named, such as most elements' outer s, or in no orbital, as between the atoms. Most metals' empty p shells aren't projected on, so their neighbours' counts and shares take in part of that weight.", "These states are calculated without spin–orbit coupling, which would split Pb 6p.", "The remaining notes are on the crystal's structure and ground state.", "The gap of a halide in r²SCAN is typically 25 to 35% too narrow, by our tests."], "structure": {"cell": {"a": 10.327, "b": 7.559, "c": 4.768, "beta": 109.07}, "sites": [["Pb", "4i", 0.3416, 0, 0.6532], ["Ti", "2a", 0, 0, 0], ["F", "4i", 0.1171, 0, 0.7805], ["F", "4i", 0.417, 0, 0.1854], ["F", "8j", 0.1119, 0.176, 0.2459]], "relaxed_in": "r²SCAN", "starting_structure": "a calculated one from the Alexandria database"}, "values": {"filled_shells": {"Pb 6s": {"electrons_per_atom": 1.9, "centre_eV": -4.13, "lower_mark_eV": -6.5, "upper_mark_eV": -0.3}, "Pb 6p": {"electrons_per_atom": 0.6, "centre_eV": -3.34, "lower_mark_eV": -4.7, "upper_mark_eV": -1.2}, "Ti 3d": {"electrons_per_atom": 1.7, "centre_eV": -4.19, "lower_mark_eV": -5.0, "upper_mark_eV": -2.9}, "F 2p": {"electrons_per_atom": 5.6, "centre_eV": -2.85, "lower_mark_eV": -4.6, "upper_mark_eV": -1.6}}, "shares_within_0.3_eV_of_the_valence_band_top_percent": {"F 2p": 57, "Pb 6s": 37, "Pb 6p": 3, "Ti 3d": 1, "the rest": 2}, "shares_within_0.3_eV_of_the_conduction_band_bottom_percent": {"Ti 3d": 82, "F 2p": 14, "Pb 6p": 2, "the rest": 2}, "shares_of_the_highest_filled_state_percent": {"F 2p": 57, "Pb 6s": 39, "Pb 6p": 3, "the rest": 1}, "shares_of_the_lowest_empty_state_percent": {"Ti 3d": 84, "F 2p": 10, "Pb 6p": 5, "the rest": 1}}, "ground_state": {"method": "r²SCAN", "program": "our DFT code", "energy_above_hull_meV_per_atom": 0, "magnetic_order": "none"}, "run_times": {"this_property": ["Our DFT code, r²SCAN single point with density of states (11 atoms, 150 k-points, 1,200-point k-mesh for the density of states): 39 s on 16 vCPUs (Intel Xeon)."]}}